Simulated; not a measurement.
{"formula": "La4Mg3Pd", "space_group": "P4/mmm", "property": "relaxed structure and formation energy", "method": {"name": "r²SCAN", "program": "dft", "known_error": "On alloys and other crystals with few anions or none in our tests, it missed measured formation enthalpies by 0.05 eV per atom and volumes by 1.5% on average. Its competing phases and elements may have used any of our builds. Put on one zero, their energies agreed within 0.13 meV per atom in nine of ten, but about one magnetic run in fifty ended in another state."}, "notes": ["A learned potential took the relaxation's first steps, and DFT finished it. No distortion of lower symmetry was looked for, except any that an order of spins or orbitals brings, so the crystal may be unstable against one.", "The hull is built from a list of measured and predicted phases of these elements, in the same method. Most of those were relaxed by a learned potential and then loosely by DFT, which in a few left the potential's cell as it was.", "In our tests the cohesive energies of 22 transition metals missed by 0.4 eV per atom on average, and a compound carries its elements' errors in proportion.", "The states at the Fermi level are averaged over about 0.1 eV.", "A label such as La1 counts that element's sites, in the structure's order.", "The formation energy is relative to double hcp La, hcp Mg and fcc Pd (ferromagnetic in r²SCAN, unlike the real metal; the moments lower that metal by about 10 meV per Pd atom).", "Our list of phases has no other structure of this formula, so none was compared."], "values": {"formation_energy_eV_per_atom": -0.276, "energy_above_hull_meV_per_atom": 38, "cohesive_energy_eV_per_atom": 3.4, "band_gap_eV": 0.0, "states_at_fermi_level_per_eV_per_atom": 0.87, "unenhanced_sommerfeld_coefficient_mJ_per_K2_per_mol_of_atoms": 2.06, "density_g_per_cm3": 5.15, "volume_Å3_per_atom": 29.59, "magnetic_order": "none", "dimensions_of_bonding": 3, "is_polar": false, "nearest_neighbours_Å": {"La–Pd": 3.21, "La–Mg": 3.41}, "neighbours": {"La1": "8 Mg (4 at 3.41 and 4 at 3.42 Å) and 4 La at 3.89 Å", "La2": "4 Pd at 3.21 Å, 5 La (1 at 3.31 and 4 at 3.89 Å) and 4 Mg at 3.48 Å", "Mg1": "8 La at 3.41 Å", "Mg2": "8 La (4 at 3.42 and 4 at 3.48 Å)", "Pd": "8 La at 3.21 Å [cube]"}, "shortest_distances_of_other_pairs_Å": {"Mg–Pd": 3.79, "Mg–Mg": 3.89, "Pd–Pd": 3.89}, "lowest_mixture_of_other_formulas": [{"formula": "LaMg", "space_group": "Pm-3m", "share_of_atoms": 0.5, "formation_energy_eV_per_atom": -0.125, "structure_is_from": "the Materials Project"}, {"formula": "LaMgPd", "space_group": "P-62m", "share_of_atoms": 0.25, "formation_energy_eV_per_atom": -0.659, "structure_is_from": "the Materials Project"}, {"formula": "La4MgPd", "space_group": "F-43m", "share_of_atoms": 0.25, "formation_energy_eV_per_atom": -0.346, "structure_is_by_analogy": true}], "energy_above_that_mixture_meV_per_atom": 38}, "structure": {"cell": {"a": 3.886, "c": 15.681}, "sites": [["La", "2g", 0, 0, 0.1292], ["La", "2g", 0, 0, 0.3945], ["Mg", "1c", 0.5, 0.5, 0], ["Mg", "2h", 0.5, 0.5, 0.2585], ["Pd", "1d", 0.5, 0.5, 0.5]], "relaxed_in": "r²SCAN", "before_relaxation": {"source": "a calculated one from the Alexandria database", "space_group": "P4/mmm", "cell": {"a": 3.887, "c": 15.562}, "sites": [["La", "2g", 0, 0, 0.1295], ["La", "2g", 0, 0, 0.3923], ["Mg", "1c", 0.5, 0.5, 0], ["Mg", "2h", 0.5, 0.5, 0.2578], ["Pd", "1d", 0.5, 0.5, 0.5]]}}, "notes_on_the_results": {"notes": ["No lower state came from starting with parallel or opposed spins."]}, "run_times": {"relaxation_and_ground_state": ["The learned potential PET-MAD, first guess at the structure, which DFT may not use (8 atoms): 9 s on 4 vCPUs (Intel Xeon).", "r²SCAN single point, 12 runs (8 atoms): from 10 s (243 k-points, light settings) to 52 s (243 k-points, spin-polarised, light settings) on 4 vCPUs (AMD EPYC), summing to 4.2 min.", "r²SCAN single point, 7 runs (16 atoms, spin-polarised, light settings): from 11 s (100 k-points) to 26 s (128 k-points) on 16 vCPUs (AMD EPYC), summing to 1.8 min.", "r²SCAN relaxation (8 atoms, 196 k-points, 6 steps): 31 s on 4 vCPUs (Intel Xeon).", "r²SCAN single point with band energies (8 atoms, 196 k-points, bands at 111 k-points): 11 s on 16 vCPUs (AMD EPYC).", "Together these used 52 vCPU-minutes."]}}